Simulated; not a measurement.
{"formula": "KCu2VBr8", "space_group": "P-1", "property": "Bader charges", "method": {"name": "r²SCAN+rVV10, with Bader's analysis of the density", "program": "our DFT code", "known_error": "In our tests on over 100 crystals, our DFT code's and VASP's mean charges of an element differed by 0.01 e in the median, and by about 0.3 e at most, in perchlorates, where our DFT code's match a calculation with all the electrons."}, "notes": ["Sites are numbered by element in the order of the structure's list, and are given only where an element's atoms differ by 0.05 e or more.", "A Bader charge is not an oxidation state: in a salt it's usually smaller, and in an alloy it also counts how the atoms share the space.", "Our own script averages the atoms' charges, and gives any maximum of the density on a bond between two like atoms of a non-metal or metalloid to those atoms.", "The remaining notes are on the crystal's structure and ground state.", "r²SCAN binds monovalent Cu in halides too weakly against divalent Cu and the metal, by 0.3 to 0.5 eV for each Cu atom in our tests against measurement. So it makes the real CuCl, CuBr and CuI unstable, and halides with less Cu too stable.", "Without a U, the gap in r²SCAN+rVV10 of a compound with moments on an open d shell can be several times too narrow.", "r²SCAN+rVV10 can choose the wrong magnetic order, or give one to a crystal that really has none."], "values": {"mean_charges_e": {"K": 0.87, "Cu": 0.71, "V": 1.7, "Br": -0.5}, "charges_of_unlike_sites_e": {"Br1": -0.57, "Br2": -0.48, "Br3": -0.47, "Br4": -0.48}, "mean_basin_volumes_Å3": {"K": 22.6, "Cu": 14.3, "V": 9.5, "Br": 34.2}}, "structure": {"cell": {"a": 6.322, "b": 6.695, "c": 8.559, "alpha": 71.24, "beta": 80.27, "gamma": 83.26}, "sites": [["K", "1a", 0, 0, 0], ["Cu", "2i", 0.4665, 0.5284, 0.8105], ["V", "1g", 0, 0.5, 0.5], ["Br", "2i", 0.0798, 0.513, 0.7789], ["Br", "2i", 0.1545, 0.8345, 0.3668], ["Br", "2i", 0.3587, 0.3018, 0.4597], ["Br", "2i", 0.5004, 0.7764, 0.9565]], "relaxed_in": "r²SCAN+rVV10", "starting_structure": "a calculated one from the Alexandria database"}, "ground_state": {"method": "r²SCAN+rVV10", "program": "our DFT code", "energy_above_hull_meV_per_atom": 64, "magnetic_order": "antiferromagnetic"}, "run_times": {"this_property": ["Our DFT code, r²SCAN+rVV10 single point with Bader charges (24 atoms, 144 k-points, spin-polarised): 2.0 min on 16 vCPUs (AMD EPYC)."]}}